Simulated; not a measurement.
{"formula": "La12GeSi5", "space_group": "Immm", "property": "orbital make-up of the electronic states", "method": {"name": "r²SCAN, with Löwdin's projections of the states", "program": "our DFT code", "known_error": "In our tests on 61 crystals, our DFT code and VASP agreed within 0.05 eV on a centre and 1 point on a share nine times in ten, but another choice of orbitals often changes a share by 10 to 60% of itself, and typically moves a centre by 0.1 eV, or by 0.3 for an early metal's d and 0.7 for a metal's p."}, "notes": ["Our DFT code projects the states on free atoms' orbitals, made orthogonal by Löwdin's method, and our own script averages over energy, so counts and shares are approximate.", "A shell's centre is the mean energy of the middle 80% of its filled states, over all its element's atoms, and its marks are the means around their 10% and 90% points. Its count includes its share of the bonds, so a formally empty shell has one too.", "Energies are from the Fermi level, and states are counted down to −12 eV, or −17 for La 5d, Ge 4s, Ge 4p and Si 3p. A shell may have gaps between its marks, so its centre is a mean and needn't be a level. Weight in a distant band can pull a mark far out, and the centre too.", "Densities of states are of both spins, and are converged to about 5%, except beside narrow peaks and in dips. Those at the Fermi level are averaged over about 0.1 eV, so beside a steep edge they take in its tail.", "The rest of the states lies in shells that aren't named, such as most elements' outer s, or in no orbital, as between the atoms. Most metals' empty p shells aren't projected on, so their neighbours' counts and shares take in part of that weight.", "The d shell of La is wide enough to take in part of the neighbours' states, so its weight in the filled states and at the Fermi level can be too high.", "The f shell of La is empty in the free atom, so its count is mixed in from other states, and its weight in the filled states and at the Fermi level depends much on the projection."], "caution": "The crystal's structure or ground state is in some doubt; see the notes after the results.", "values": {"filled_shells": {"La 5d": {"electrons_per_atom": 2.2, "centre_eV": -1.46, "lower_mark_eV": -4.7, "upper_mark_eV": -0.3}, "La 4f": {"electrons_per_atom": 0.1, "centre_eV": -1.2, "lower_mark_eV": -3.4, "upper_mark_eV": -0.2}, "Ge 4s": {"electrons_per_atom": 1.5, "centre_eV": -7.81, "lower_mark_eV": -7.9, "upper_mark_eV": -7.2}, "Ge 4p": {"electrons_per_atom": 3.1, "centre_eV": -1.63, "lower_mark_eV": -2.6, "upper_mark_eV": -0.9}, "Si 3p": {"electrons_per_atom": 2.8, "centre_eV": -2.14, "lower_mark_eV": -4.0, "upper_mark_eV": -1.0}}, "states_at_the_fermi_level_per_eV_per_atom": 0.73, "mean_states_per_eV_per_atom_in_ranges_from_the_fermi_level": {"−1.5 to 0 eV": 0.85, "−0.3 to 0 eV": 0.72, "0 to 0.3 eV": 0.96, "0 to 1.5 eV": 1.27}, "shares_at_the_fermi_level_percent": {"La 5d": 79, "La 4f": 7, "Si 3p": 5, "Ge 4p": 1, "the rest": 8}, "states_at_the_fermi_level_per_eV_per_atom_of_its_element": {"La 5d": 0.87, "La 4f": 0.079, "Ge 4s": 0.012, "Ge 4p": 0.094, "Si 3p": 0.14}}, "structure": {"cell": {"a": 9.774, "b": 10.267, "c": 10.693}, "sites": [["La", "8l", 0, 0.1986, 0.2611], ["La", "8m", 0.2849, 0, 0.178], ["La", "8n", 0.237, 0.3189, 0], ["Ge", "2a", 0, 0, 0], ["Si", "2c", 0.5, 0.5, 0], ["Si", "4h", 0, 0.3812, 0.5], ["Si", "4j", 0.5, 0, 0.3887]], "relaxed_in": "r²SCAN", "starting_structure": "a calculated one from the Alexandria database"}, "ground_state": {"method": "r²SCAN", "program": "our DFT code", "energy_above_hull_meV_per_atom": 48, "magnetic_order": "antiferromagnetic", "kind_of_order_is_decided_in_this_method": false}, "notes_on_the_results": {"notes": ["Within 1.5 eV of the Fermi level the density of states, per eV and atom and averaged over about 0.1 eV, is highest (2.12) at the upper end of that range. Within 1.5 eV of the Fermi level it is lowest (0.47) at −0.75 eV.", "The remaining notes are on the crystal's structure and ground state.", "The magnetic order is undecided, since the lowest states are too close to rank with confidence. DFT often gives a metal weak moments that the real one lacks, so this one's may not be real."]}, "run_times": {"this_property": ["Our DFT code, r²SCAN single point with density of states, 2 runs (18 atoms, 5×5×5 k-mesh, 10×10×10 k-mesh for the density of states, spin-polarised): 12 to 17 min each on 16 vCPUs."]}}